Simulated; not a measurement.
{"formula": "MnTe2O5", "space_group": "P4_2/nbc", "property": "electric field gradients and quadrupole couplings", "method": {"name": "r²SCAN+U (U = 1.7 eV on Mn)", "program": "dft", "known_error": "In our tests on 74 crystals, none a known magnet or with a U, 83 quadrupole couplings lay typically 10% from the measured ones, but small ones can be far off, and in four salts with nearly degenerate d orbitals Fe's Mössbauer splittings were mostly 1.6 to 3 times too large."}, "notes": ["The gradients are for atoms at rest. Vzz is the tensor's principal value of largest size. A coupling is the size of eQVzz/h, for the isotope's tabulated quadrupole moment Q (Stone, IAEA, INDC(NDS)-0833, 2021). A site's number counts its element's sites in the structure's order.", "Spin–orbit coupling is left out, which can move the gradients at and beside Te. In our tests it moved some heavy elements' by next to nothing, and Bi's in Bi₂Se₃ by over half.", "The gradients are those of the magnetic state, whose order, uneven filling of the orbitals or slight distortion can give a site a gradient or an asymmetry that the structure's symmetry forbids. Where it makes a site's atoms differ, the largest is given. An NQR line leaves out the hyperfine field of that order, which would split it.", "The remaining notes are on the crystal's structure and ground state.", "In our tests on oxides of divalent Mn or Ni, the gap in r²SCAN with a U was mostly too narrow, by up to 1.8 eV.", "r²SCAN+U can choose the wrong magnetic order, or give one to a crystal that really has none."], "structure": {"origin_choice": 2, "cell": {"a": 8.814, "c": 12.967}, "sites": [["Mn", "4a", 0.25, 0.25, 0], ["Mn", "4c", 0.25, 0.25, 0.25], ["Te", "16k", 0.0381, 0.5643, 0.117], ["O", "8j", 0.5537, 0.5537, 0.25], ["O", "16k", 0.0248, 0.1242, 0.952], ["O", "16k", 0.1024, 0.17, 0.3655]], "relaxed_in": "r²SCAN+U (U = 1.7 eV on Mn)", "starting_structure": "a measured one from the Crystallography Open Database"}, "values": {"sites": {"Mn1": {"Vzz_1e21_V_per_m2": 1.44, "asymmetry": 0.68, "Vzz_axis": "at right angles to c", "isotope": "55Mn", "quadrupole_coupling_size_MHz": 11.5, "highest_NQR_line_MHz": 3.2}, "Mn2": {"Vzz_1e21_V_per_m2": 7.97, "asymmetry": 0.03, "Vzz_axis": "at right angles to c", "isotope": "55Mn", "quadrupole_coupling_size_MHz": 63.6, "highest_NQR_line_MHz": 19.1}, "Te": {"Vzz_1e21_V_per_m2": -51.2, "asymmetry": 0.55}, "O1": {"Vzz_1e21_V_per_m2": 11.0, "asymmetry": 0.79, "isotope": "17O", "quadrupole_coupling_size_MHz": 6.8, "highest_NQR_line_MHz": 1.86}, "O2": {"Vzz_1e21_V_per_m2": 10.5, "asymmetry": 0.31, "isotope": "17O", "quadrupole_coupling_size_MHz": 6.51, "highest_NQR_line_MHz": 1.92}, "O3": {"Vzz_1e21_V_per_m2": 11.1, "asymmetry": 0.2, "isotope": "17O", "quadrupole_coupling_size_MHz": 6.88, "highest_NQR_line_MHz": 2.05}}}, "ground_state": {"method": "r²SCAN+U", "program": "dft", "energy_above_hull_meV_per_atom": 3, "magnetic_order": "antiferromagnetic"}, "notes_on_the_results": {"notes": ["By Löwdin's projections, Mn1's d orbitals hold 5.21 electrons, and dxy + dx²−y² − (dxz + dyz)/2 − dz² is +0.01, with z along the axis of Vzz; Mn2's d orbitals hold 5.21 electrons, and dxy + dx²−y² − (dxz + dyz)/2 − dz² is +0.05, with z along the axis of Vzz. These counts move charge from anions to cations, so they compare only between sites with like neighbours, and to about 0.03 electron. A positive imbalance makes Vzz more positive, but uneven p orbitals, which aren't counted, often outweigh it."]}, "run_times": {"this_property": ["r²SCAN+U single point with electric field gradients (64 atoms, 36 k-points, spin-polarised): 2.0 min on 16 vCPUs (AMD EPYC).", "r²SCAN+U single point (64 atoms, 36 k-points, spin-polarised): 5.1 min on 16 vCPUs (Intel Xeon).", "Together these used 1.9 vCPU-hours."]}}